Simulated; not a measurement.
{"formula": "MgP2O6", "space_group": "C2/c", "property": "Bader charges", "method": {"name": "r²SCAN, with Bader's analysis of the density", "program": "our DFT code", "known_error": "In our tests on over 100 crystals, our DFT code's and VASP's mean charges of an element differed by 0.01 e in the median, and by about 0.3 e at most, in perchlorates, where our DFT code's match a calculation with all the electrons."}, "notes": ["A Bader charge is not an oxidation state: in a salt it's usually smaller, and in an alloy it also counts how the atoms share the space.", "Our own script averages the atoms' charges, and gives any maximum of the density on a bond between two like atoms of a non-metal or metalloid to those atoms.", "The remaining notes are on the crystal's structure and ground state.", "The gap in r²SCAN is typically 20 to 30% too narrow, by our tests."], "structure": {"cell": {"a": 11.749, "b": 8.261, "c": 9.982, "beta": 119.04}, "sites": [["Mg", "4c", 0.25, 0.25, 0], ["Mg", "4e", 0, 0.5526, 0.25], ["P", "8f", 0.0088, 0.2383, 0.4768], ["P", "8f", 0.1972, 0.0096, 0.6967], ["O", "8f", 0.0289, 0.3809, 0.4033], ["O", "8f", 0.0493, 0.2588, 0.9185], ["O", "8f", 0.0759, 0.1072, 0.1517], ["O", "8f", 0.1444, 0.146, 0.5665], ["O", "8f", 0.2016, 0.4191, 0.8246], ["O", "8f", 0.2333, 0.0795, 0.8474]], "relaxed_in": "r²SCAN", "starting_structure": "a calculated one from the Materials Project"}, "values": {"mean_charges_e": {"Mg": 1.79, "P": 3.89, "O": -1.6}, "mean_basin_volumes_Å3": {"Mg": 4.7, "P": 2.8, "O": 15.9}}, "ground_state": {"method": "r²SCAN", "program": "our DFT code", "energy_above_hull_meV_per_atom": 0, "magnetic_order": "none"}, "run_times": {"this_property": ["Our DFT code, r²SCAN single point with Bader charges (36 atoms, 100 k-points): 27 s on 16 vCPUs (AMD EPYC)."]}}